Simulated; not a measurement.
{"formula": "CuGePS", "space_group": "R3m", "property": "point defect", "of": {"defect": "C on P's site"}, "method": {"name": "HSE06 supercell at one k-point, with the atoms held where r²SCAN left them after a search in PBEsol, and corrected for its size", "program": "VASP 6.6.1, with our DFT code for the band gap and the permittivities, and pydefect 0.10.1 for the correction", "known_error": "Only two deep acceptors' levels were checked, which were 0.06 and 0.13 eV deeper than measured; those tests had no host whose gap r²SCAN closes."}, "notes": ["A shallow level's depth isn't the hybrid's own, since the model takes its mass and permittivity from the study in r²SCAN.", "The remaining notes are on the crystal's structure and ground state.", "r²SCAN puts Cu's and Ag's filled d levels too high, so such a compound's gap is typically 0.6 to 1.1 eV too narrow, and can close."], "caution": "Some of these results are doubtful; see the notes after them.", "values": {"host_band_gap_eV": 0.64, "stable_charges": [0, -1], "transition_levels": [{"charges": "0/-1", "above_valence_band_eV": 0.05, "below_conduction_band_eV": 0.59, "kind": "shallow acceptor"}]}, "structure": {"cell": {"a": 3.747, "c": 18.463}, "sites": [["Cu", "3a", 0, 0, 0], ["Ge", "3a", 0, 0, 0.4928], ["P", "3a", 0, 0, 0.8798], ["S", "3a", 0, 0, 0.3731]], "relaxed_in": "r²SCAN", "starting_structure": "a calculated one, made by putting other elements into a structure from the Materials Project or the Crystallography Open Database and relaxing it with the learned potential PET-OMat"}, "ground_state": {"method": "r²SCAN", "program": "our DFT code", "energy_above_hull_meV_per_atom": 0, "magnetic_order": "none"}, "notes_on_the_results": {"notes": ["Charges from +1 to −1 were calculated, in a supercell of 48 atoms whose images lie 9.9 Å apart. There, at one mean-value k-point, away from Γ, VASP relaxed six defect structures with PBEsol, and then, with r²SCAN, the best at each charge that the defect held. A relaxation stops, often at its first step in the second functional, once it is predicted to gain under 4 meV more in the first or 8 meV in the second, and that gain is counted. One that runs out of steps may have up to 50 meV left. The size correction (after Kumagai and Oba) uses a static permittivity of 11.7 to 13.2 by axis, from our DFT code's perturbation theory with r²SCAN. That functional gives this crystal next to no gap, so the permittivity is a rough one, from a coarse k-mesh that avoids the points of high symmetry.", "VASP then ran HSE06 on two of the defect's structures and on the perfect cell, with the atoms held. Those are the states that were stable in r²SCAN or might become so, and the hybrid hasn't tested any other charge. The valence-band top is the perfect cell's highest level, moved by r²SCAN's step from its k-point to the true top, and the gap of 0.6 eV is HSE06's by our DFT code.", "As the Fermi level rises through the gap, the defect's charge goes from 0 to −1. (0/−1) is shallow: no deeper state of its hole was found, and a hydrogen-like model with a calculated band mass of 0.52 free-electron masses binds it by roughly 0.048 eV. No positive state was found to be stable in the gap.", "Counting from the valence-band top, the study from r²SCAN's energies, in the same gap, has (0/−1) shallow, about 0.048 eV from the valence-band top by a hydrogen-like model.", "At a charge of −1, it has 1 Cu at 1.98 Å and 3 Ge at 2.03 Å, where P had 1 Cu at 2.22 Å and 3 Ge at 2.38 Å.", "In HSE06 some of the charge is in a band at a charge of 0, so that state is left out.", "These further numbers aren't settled. A state at a charge of 0 isn't counted, since some of the charge is in a band. If it is counted, then by HSE06's own states, at 0 and −1, (0/−1) lies 0.06 eV above the valence-band top. The energy of so spread a hole depends on the cell. At its one k-point, the perfect crystal's highest filled level lies 0.26 eV below the valence-band top, and the hole gains up to 0.15 eV by exchange with itself.", "With so narrow a gap in r²SCAN the bands are far from parabolic, so the band mass is rough, and so is a shallow level's depth. Only the nearest neighbours are listed, so longer bonds may be left out."]}, "run_times": {"this_property": ["Our DFT code, r²SCAN single point, 2 runs (4 atoms): 5 s (108 k-points) and 19 s (2,916 k-points) on 4 vCPUs (AMD EPYC).", "Our DFT code, HSE06 single point with band energies, 2 runs (4 atoms, 196 k-points): 21 s (bands at 1 k-point) and 25 s (bands at 3 k-points) on 16 vCPUs (AMD EPYC).", "Our DFT code, HSE06 single point (4 atoms, 196 k-points): 13 s on 16 vCPUs (AMD EPYC).", "Our DFT code, r²SCAN single point with band energies (4 atoms, 256 k-points, bands at 4 k-points): 6 s on 4 vCPUs (AMD EPYC).", "Our DFT code, r²SCAN DFPT permittivity and Born charges with their ground state (4 atoms, 108 k-points): 81 s on 4 vCPUs (AMD EPYC).", "Our DFT code, r²SCAN DFPT Γ-point phonons with their ground state (4 atoms, 108 k-points): 3.5 min on 4 vCPUs (AMD EPYC).", "pydefect, finite-size charge corrections, 6 runs: 2 to 3 s each on 4 vCPUs, summing to 15 s.", "Its runs, timed or not, include those on the perfect crystal, and the semilocal search for the defect's structures."]}}